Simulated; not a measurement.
{"formula": "Cu12Sb4S13", "space_group": "I-43m", "property": "the elastic constants, and the bulk, shear and Young's moduli", "method": {"name": "small strains, starting from the crystal as relaxed in rev-vdW-DF2", "program": "VASP 6.6.1", "run_in": "rev-vdW-DF2", "as_run": ["VASP strained the relaxed crystal, in rev-vdW-DF2."], "in_general": "The cell is strained slightly along each independent direction, its atoms are relaxed, and the elastic constants are read from the stresses, in the ground state's own method and magnetic order. The moduli are Hill's means for a dense polycrystal at 0 K. They say how a perfect crystal gives at first, and nothing of when it yields or breaks. Our DFT code, VASP or ABINIT gives the forces and stresses, and our own scripts fit the constants to them. Outside our DFT code they also relax the atoms, and they correct VASP's stress for its cutoff."}, "notes": ["VASP strained the relaxed crystal, in rev-vdW-DF2."], "caution": "Some of these results are doubtful; see the notes after them.", "values": {"bulk_modulus_in_GPa": null, "shear_modulus_in_GPa": null, "Young's_modulus_in_GPa": null}, "structure": {"cell": {"a": 10.323}, "sites": [["Cu", "12d", 0.25, 0.5, 0], ["Cu", "12e", 0.2222, 0, 0], ["Sb", "8c", 0.226, 0.226, 0.226], ["S", "2a", 0, 0, 0], ["S", "24g", 0.1164, 0.1164, 0.6347]], "relaxed_in": "rev-vdW-DF2", "starting_structure": "a measured one from the Crystallography Open Database"}, "notes_on_the_results": {"notes": ["Stiffness: a strain of about 2% moves atoms by up to 0.44 Å, too far for the stresses to be taken as linear in it, so there are no reliable elastic constants. The crystal is very soft along that motion, or unstable. Atoms of the site Cu2 move furthest, one of them roughly along [10−1], under the strain ε₃ = −2%, ε₆ = +3%.", "A linear fit to the stresses all the same gives, in GPa, C₁₁ = 74.3, C₁₂ = 51.9, C₄₄ = 11.8 (atoms relaxed under strains of about 2%). Hill's mean of those gives a bulk modulus of 59.4 GPa and a shear modulus of 11.6 GPa. These numbers may be far off, and don't count as results."]}, "run_times": {"this_calculation": ["The learned potential PET-OMat, finite-difference Hessian to precondition DFT's relaxation, 2 runs (29 atoms): 10 s each on 4 vCPUs (Intel Xeon).", "VASP, rev-vdW-DF2 relaxation in a fixed cell for the elastic constants, 2 runs (29 atoms, 7×7×7 k-mesh): 89 min (9 steps) and 2.9 h (10 steps) on 32 vCPUs (AMD EPYC).", "Together these used 142 vCPU-hours."]}}